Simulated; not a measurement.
{"formula": "BaSiO3", "space_group": "P2_12_12_1", "property": "point defect", "of": {"defect": "interstitial O"}, "method": {"name": "r²SCAN supercell at one k-point, searched from several starting structures in PBEsol, corrected for its size, and set against HSE06's band edges, with the energies of the states that are stable or nearly so from a larger supercell of 160 atoms", "program": "VASP 6.6.1, with our DFT code for the band edges and the permittivity, and pydefect 0.10.1 for the correction", "known_error": "This sort of defect wasn't checked systematically, but donors' levels deeper than 0.1 eV were 0.4 eV from measured ones on average, and anion vacancies' 0.6 eV; formation energies were 0.5 eV off for Schottky and Frenkel pairs, nearly all in halides, and a like calculation of neutral oxygen vacancies was 0.8 eV off; those tests had no larger supercell."}, "notes": ["Charges from +2 to −2 were calculated, in a supercell of 80 atoms whose images lie 10.8 Å apart. There, at one mean-value k-point, away from Γ, VASP relaxed 31 defect structures with PBEsol, and then, with r²SCAN, the best at each charge that the defect held. A relaxation stops, often at its first step in the second functional, once it is predicted to gain under 4 meV more in the first or 8 meV in the second, and that gain is counted. One that runs out of steps may have up to 50 meV left. The size correction (after Kumagai and Oba) uses a static permittivity of 10.3 to 16.2 by axis.", "The remaining notes are on the crystal's structure and ground state.", "A real form can lie above another if it is made at high pressure or temperature. DFT can also misrank two forms, as r²SCAN puts rutile above anatase, and hcp Co above bcc.", "The gap in r²SCAN is typically 20 to 30% too narrow, by our tests."], "caution": "Some of these results are doubtful; see the notes after them.", "values": {"host_band_gap_eV": 6.38, "stable_charges": null, "transition_levels": [{"charges": "+1/0", "above_valence_band_eV": 1.05, "below_conduction_band_eV": 5.33}, {"charges": "0/-1", "above_valence_band_eV": 2.97, "below_conduction_band_eV": 3.41}, {"charges": "-1/-2", "above_valence_band_eV": null, "below_conduction_band_eV": null}], "formation_energy_with_fermi_level_at_valence_band_top_eV": {"+1": 1.17, "0": 2.22, "-1": 5.18, "-2": null}, "formation_energy_with_fermi_level_in_mid_gap_eV": 2.0, "growth_for_these_energies": {"favours_the_defect": "most", "chemical_potentials_from_elements_at_0_K_eV": {"O": -1.1}, "in_equilibrium_with": ["O₂ gas at 1000 K and 1 bar"]}, "opposite_growth": {"chemical_potentials_from_elements_at_0_K_eV": {"O": -4.72}, "in_equilibrium_with": ["elemental Si", "solid Ba₂SiO₄ from the Materials Project"], "adds_to_formation_energy_eV": 3.62}, "unpaired_electrons": {"+1": 1, "0": 0, "-1": 1, "-2": 0}}, "structure": {"cell": {"a": 4.589, "b": 5.618, "c": 12.475}, "sites": [["Ba", "4a", 0.229, 0.1867, 0.1426], ["Si", "4a", 0.1759, 0.8004, 0.9266], ["O", "4a", 0.1771, 0.2794, 0.5434], ["O", "4a", 0.2408, 0.0762, 0.904], ["O", "4a", 0.2436, 0.6141, 0.8329]], "relaxed_in": "r²SCAN", "starting_structure": "a calculated one from the Materials Project"}, "ground_state": {"method": "r²SCAN", "program": "our DFT code", "energy_above_hull_meV_per_atom": 15, "magnetic_order": "none"}, "notes_on_the_results": {"notes": ["Aligned by the mean electrostatic potential, HSE06's valence-band top lies 0.80 eV below r²SCAN's, and its conduction-band bottom 0.27 eV above r²SCAN's, whose gap is 5.31 eV with the supercell's settings. Unless it is said below, a deep level stays put while those edges move, so its depth changes by that edge's shift.", "With r²SCAN, VASP also relaxed the states that are stable or nearly so in a larger supercell, of 160 atoms whose images lie 14.5 Å apart, and corrected them likewise. That changed their energies by −0.04 eV at +1, 0.00 eV at 0, +0.09 eV at −1 and +0.05 eV at −2. The results include those changes, while the structures, the relaxation that follows a capture and any other state's energy are the first cell's. Counting from the valence-band top, the first cell alone gave (+1/0) at 1.01 eV; (0/−1) at 2.88 eV; (−1/−2) at 3.40 eV. Not all of that is settled.", "At a charge of −2, it has 2 Si at 1.72 to 1.87 Å, and one O atom has moved 1.1 Å away from it. At a charge of −1, with one unpaired electron and 91% of the atoms' spin on two O, it has 1 Si at 1.75 Å, 1 O at 2.07 Å and 1 Ba at 2.54 Å, and one O atom has moved 0.9 Å away from it. At a charge of 0, it has 1 O at 1.49 Å. At a charge of +1, with one unpaired electron and 79% of the atoms' spin on two O, it has 1 O at 1.43 Å.", "From its element at 0 K, whatever else that would form, it costs 1.10 eV less.", "The following capture's numbers are only for information, and aren't settled, since the energy of one of its two charges isn't. At a charge of −2 the defect can capture a hole from the valence-band top, which frees 3.36 eV. The atoms then move, by 7.9 amu^½ Å in mass-weighted distance, and give 1.77 eV to phonons, so the emission peaks at 1.59 eV. Of that relaxation, 0.48 eV is the correction for the cell's size, mostly for the ions' polarisation beyond it. The motion and its forces are only those within the cell. By the forces that set off that motion, the phonons' mean energy is 28 meV, and so the Huang–Rhys factor is 63. That makes the band 0.52 eV wide at half its height in the cold, and 0.75 eV at 300 K. The two states' parabolas cross 0.36 eV up, which is the classical barrier to capture without light. Any error in HSE06's gap passes into these energies.", "A separate search, for the crystal's doping limits, found this defect lower in the first supercell, with a formation energy at the valence-band top of 8.20 eV at a charge of −2. So which charges are stable isn't settled, nor is any level or energy that this undercuts.", "These numbers aren't settled, and are only for information. The charges that came out stable are +1, 0, −1 and −2. With the Fermi level at the valence-band top, the formation energy came out at 8.55 eV at a charge of −2. Counted from the valence-band top, the runs put the level (−1/−2) at 3.36 eV.", "With the Fermi level at the valence-band top, the formation energy is 3.78 eV at a charge of +2. By these runs that charge is never stable, and in a larger cell the defect may not keep it.", "O₂ is taken as no richer than at 1000 K and 1 bar, and all else is at 0 K. With the Fermi level less than 1.19 eV below the conduction-band bottom its energy is below zero, so it would form until it had pushed the Fermi level back.", "By this method, the last hole at a charge of +1 is bound hardly more deeply, if at all, than one that traps itself in the perfect crystal, which gains 0.98 eV with its self-interaction avoided. So it may belong or pass to the host, and that charge may not be stable. Each charge's spin was chosen at a k-point that splits degenerate levels, and in PBEsol unless another came close there, so a higher one may be the true one. Only its likeliest places were calculated, so a lower one may have been missed. Only the nearest neighbours are listed, so longer bonds may be left out. HSE06 often makes so wide a gap too narrow, by a few tenths of an eV or, in the widest, by over 2 eV, so levels may lie further from one edge or both than is given, and one just inside the true gap may be missed. The edges' error also passes into the formation energies of charged states, and of those with a shallow or localised carrier.", "The remaining notes are on the crystal's structure and ground state.", "The crystal lies 15 meV per atom above another structure of this formula, one from the Materials Project in space group C2/c."]}, "run_times": {"this_property": ["Our DFT code, r²SCAN single point (20 atoms, 32 k-points): 8 s on 4 vCPUs (AMD EPYC 9R45).", "Our DFT code, HSE06 single point with band energies (20 atoms, 18 k-points, bands at 7 k-points): 71 s on 16 vCPUs (AMD EPYC 9R45).", "Our DFT code, r²SCAN single point with band energies (20 atoms, 64 k-points, bands at 4 k-points): 16 s on 4 vCPUs (Intel Xeon 6975P-C).", "Our DFT code, r²SCAN DFPT Γ-point phonons, permittivity and Born charges with their ground state (20 atoms, 32 k-points, further k-points of its own for the field's response): 47 s on 16 vCPUs (AMD EPYC).", "pydefect, finite-size charge corrections, 33 runs: 2 to 4 s each on 4 vCPUs, summing to 70 s.", "Its runs, timed or not, include those on the perfect crystal, and any on an element, but not those behind its hull of competing phases."]}}